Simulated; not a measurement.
{"fragment": "Al(C2H5)2(EtCp)", "formula": "AlC11H19", "abbreviations": {"EtCp": "ethylcyclopentadienyl, C7H9"}, "face": "RuAl(110)", "about": "Part of a network of reactions for the thermal atomic layer deposition of RuAl on itself. The slab was cut from the crystal at rev-vdW-DF2's lattice (a = 2.993 Å), and is 6.3 Å thick, with its lowest 50% of atoms held and Al and Ru outermost. In rev-vdW-DF2 its surface energy is 42% above that of the lowest face that was tried, (100), at chemical potentials midway between those of the film's equilibria with its two neighbouring solids. In rev-vdW-DF2's tests of this slab with Cl, CO and an adatom, a finer k-mesh than the energies' moved an energy of adsorption by up to 0.007 eV (0.4%), a wider cell (where the site was the same) by 0.01 eV (0.6%), and more held layers by 0.05 eV (2.7%), where the percentages are of those energies' mean size. The clean slab has no moment in rev-vdW-DF2, but r²SCAN+rVV10 has a magnetic state that is 1 meV an atom lower, which isn't used.", "method": "Plane-wave PAW DFT. rev-vdW-DF2 made the structures and vibrations, from starts that learned potentials proposed, and r²SCAN+rVV10, optB88-vdW and RPBE are single points on those structures. optB88-vdW is close kin to rev-vdW-DF2, so their agreement shows little, and RPBE has no dispersion, so it binds large fragments too weakly. A star marks what is adsorbed. Each fragment is alone in its cell on a clean face, where a film that grows is crowded and rough. Energies are electronic, with no zero-point energy unless they say so. The slab is Al56Ru56, with its lowest 56 atoms held, in a cell of 1.77 nm² by 25 Å, with a dipole correction. Its k-mesh is 2×2 shifted for structures and 3×3 shifted for energies, which are extrapolated from a Gaussian smearing of 0.2 eV. Each energy had a search for lower electronic states. rev-vdW-DF2's also tested for a magnet, and the other methods have spin only where it found one. Free molecules and solids were relaxed in rev-vdW-DF2 too, in cells and meshes of their own, and each method has one cutoff for them and the slab. Atoms count as bonded within 1.22 times the sum of their covalent radii plus 0.1 Å, and hollows of different stacking aren't told apart. Wavenumbers are with the slab held still, so by the reduced mass the stretch of a bond to one of its atoms is too low, by up to about half where that atom is much the lighter.", "search": "The learned potential PET-MAD relaxed 112 starts, which were made by docking it at random sites. It then tried 96 changes to the lowest. Another learned potential relaxed 144 more starts. DFT relaxed 4 of the proposed structures.", "known_errors": ["Against 9 binding energies of H, O and small molecules on Ru, Rh and Ir, derived from measurements, the mean absolute error was 0.33 eV (29% of the mean size) in rev-vdW-DF2, 0.49 (43%) in r²SCAN+rVV10, 0.33 (29%) in optB88-vdW and 0.29 (25%) in RPBE. In rev-vdW-DF2, all of them were too strong. RPBE's error is mostly that of NH₃ and two alkanes, which it binds too weakly or not at all. In rev-vdW-DF2, 7 differences between them of over 0.2 eV (0.61 on average) were 25% off, and 100% had the right sign. So rev-vdW-DF2 missed our pass mark (0.2 eV and 25%, with differences under 50% off and 85% right in sign). Trends between faces are barely tested. No measured case had a halogen, a precursor or a large ligand, or was on Mo or a compound.", "In all 26 whole reactions that were checked against tabulated enthalpies (of metal halides, carbonyls and RuO₄), all four methods put the way from the gaseous precursor to the film too far uphill, by a mean 1.6 to 1.9 eV a molecule (47% to 57% of the mean size). Their spread doesn't show this error, and how it's shared among the steps is unknown.", "A random 75 early fragments were searched again, about three times as hard and from another seed. In rev-vdW-DF2 that found a state over 0.1 eV lower (3% of a mean formation energy) in 6 of them, by at most 0.8 eV. The larger ones among them had had about 50 to 65 starts on PET-MAD, where later ones have 112."], "first_starts_that_became_something_else_on_PET-MAD": {"Al(C2H5)2* + (EtCp)*": 3, "Al(C2H5)(EtCp)* + C2H5*": 1, "Al(cyclo[C(CH2CH3)CH(CH3)CH2CHCHCH])(C2H5)*": 1}, "adsorption_energy_eV": {"reaction": "Al(C2H5)2(EtCp)(g) → Al(C2H5)2(EtCp)*", "rev-vdW-DF2": -3.3, "r²SCAN+rVV10": -3.72, "optB88-vdW": -3.07, "RPBE": -0.58, "range": "3.14 eV, 118% of their mean size (0.65 eV without RPBE)", "signs": "agree"}, "formation_energy_eV": {"reaction": "Al(solid) + 11 CH4(g) → Al(C2H5)2(EtCp)* + 12.5 H2(g)", "rev-vdW-DF2": 6.42, "r²SCAN+rVV10": 7.22, "optB88-vdW": 6.43, "RPBE": 10.67, "range": "4.25 eV, 55% of their mean size (0.80 eV without RPBE)", "signs": "agree"}, "desorption": {"about": "Whole, by detailed balance with an ideal gas, assuming that every collision sticks with no barrier, on 15 sites a nm². It may react sooner. The adsorbate's atoms vibrate harmonically on a rigid slab, with imaginary modes and those under 50 cm⁻¹ raised to that, which understates the entropy of what is loosely bound.", "°C": [200, 300, 400], "rev-vdW-DF2_zero_point_change_on_adsorbing_eV": -0.12, "free_energy_of_adsorption_at_10_Pa_eV": {"rev-vdW-DF2": [-1.69, -1.33, -0.97], "r²SCAN+rVV10": [-2.1, -1.74, -1.38], "optB88-vdW": [-1.46, -1.1, -0.74]}, "log10_rate_constant_per_s": {"rev-vdW-DF2": [-14.2, -7.9, -3.5], "r²SCAN+rVV10": [-18.6, -11.6, -6.6], "optB88-vdW": [-11.8, -5.9, -1.8], "range": [6.8, 5.7, 4.8]}, "unbound_at_this_structure_or_too_weakly_bound_for_a_rate_in": ["RPBE"]}, "in_rev-vdW-DF2": {"bonded": "Al to 1 Al and 2 Ru; C to 1 Ru (×5)", "bonds_to_the_slab_Å": {"Al1–Ru(s)": [2.48, 2.6], "Al1–Al(s)": [2.59], "C2–Ru(s)": [2.35], "C23–Ru(s)": [2.24], "C24–Ru(s)": [2.25], "C28–Ru(s)": [2.24], "C30–Ru(s)": [2.25]}, "own_bonds_Å": {"Al1–C2": 2.17, "Al1–H4": 1.97, "C2–C5": 1.53, "Al1–C9": 2.0, "C9–H11": 1.15, "C9–C12": 1.53, "C16–C20": 1.52, "C20–C23": 1.52, "C23–C24": 1.45, "Al1–C26": 2.04, "C24–C26": 1.53, "C26–C28": 1.52, "C23–C30": 1.5, "C28–C30": 1.44}, "bader_charge_e": -0.3, "bader_charges_e": {"Al1": 2.1, "C2": -0.45, "C5": 0.04, "C9": -0.68, "C12": 0.03, "C16": 0.01, "C20": 0.06, "C23": -0.14, "C24": -0.16, "C26": -0.62, "C28": -0.13, "C30": -0.18}, "work_function_eV": {"clean": 4.91, "with_it": 4.1}, "d_band_centre_of_the_bonded_atoms_when_clean_eV": -0.83, "largest_move_of_a_slab_atom_Å": 0.19, "wavenumbers_cm-1": "73 83 92 95 108 112 132 148 166 180 186 212 225 241 245 265 272 287 305 310 318 344 372 407 444 483 522 548 563 575 647 740 743 788 810 867 886 890 903 918 948 954 956 956 984 993 996 1001 1032 1040 1105 1148 1164 1178 1179 1198 1230 1245 1252 1292 1296 1311 1324 1342 1343 1358 1361 1377 1397 1405 1421 1429 1431 1444 2421 2586 2602 2669 2754 2860 2898 2912 2921 2946 2948 2961 2970 2970 3004 3018 3034 3049 3068", "poses_and_their_eV_above_it_on_the_structures_mesh": [["Al to 1 Al and 2 Ru; C to 1 Ru (×5)", 0.0], ["Al to 1 Al and 2 Ru; C to 1 Ru (×5)", 0.05], ["Al to 1 Al and 2 Ru; C to 1 Ru (×4); C to 1 Al", 0.05]], "structure_Å": "Al1 0.00 0.00 2.00; C2 2.09 0.34 2.43; H3 2.75 -0.54 2.49; H4 1.44 0.14 3.34; C5 2.87 1.60 2.83; H6 2.25 2.51 2.83; H7 3.33 1.51 3.83; H8 3.73 1.78 2.13; C9 -0.77 -1.70 2.69; H10 -1.60 -1.40 3.36; H11 -1.37 -2.32 1.93; C12 0.18 -2.67 3.40; H13 -0.31 -3.62 3.69; H14 1.04 -2.95 2.76; H15 0.59 -2.23 4.32; C16 -4.93 4.72 2.92; H17 -5.67 4.90 3.71; H18 -4.19 5.53 2.93; H19 -5.52 4.79 1.96; C20 -4.30 3.34 3.07; H21 -5.08 2.56 2.97; H22 -3.93 3.27 4.11; C23 -3.12 2.96 2.18; C24 -2.62 1.60 2.21; H25 -3.23 0.83 2.69; C26 -1.13 1.62 2.54; H27 -1.06 1.50 3.65; C28 -0.73 3.05 2.24; H29 0.17 3.47 2.70; C30 -1.92 3.85 2.14; H31 -1.98 4.87 2.54; Al(s) -0.94 1.20 -0.10; Ru(s) 1.61 0.30 0.13; Ru(s) -0.96 -1.50 0.10; Ru(s) -3.37 2.05 0.15; Ru(s) -0.90 3.78 0.13"}, "notes_on_the_results": {"doubts": ["It has a ring that lies on the slab, and holds its Al by only one carbon, so it's well on the way to splitting."]}, "run_times": ["a search for a fragment's poses with the learned potential PET-MAD (143 atoms): 2,176 s on 16 vCPUs (Intel Xeon).", "relaxations with a learned potential, and not DFT (143 atoms): 40 s on one shared H100.", "rev-vdW-DF2 relaxation of a slab, 5 runs (112 to 143 atoms): 59 to 330 s each on 16 vCPUs (AMD EPYC, Intel Xeon).", "rev-vdW-DF2 single point on a slab, with a search for lower electronic states, 4 runs (112 to 143 atoms): 43 to 1,235 s each on 16 vCPUs (AMD EPYC, Intel Xeon).", "r²SCAN+rVV10 single point on a slab, with a search for lower electronic states, 2 runs (112 to 143 atoms): 177 to 257 s each on 16 vCPUs (AMD EPYC).", "optB88-vdW single point on a slab, with a search for lower electronic states, 2 runs (112 to 143 atoms): 84 to 302 s each on 16 vCPUs (AMD EPYC, Intel Xeon).", "RPBE single point on a slab, with a search for lower electronic states, 2 runs (112 to 143 atoms): 69 to 122 s each on 16 vCPUs (AMD EPYC).", "rev-vdW-DF2 force constants of an adsorbate by finite differences in the DFT code, 6 runs (143 atoms): 747 to 1,449 s each on 16 vCPUs (AMD EPYC, Intel Xeon)."]}